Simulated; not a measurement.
{"material": "amorphous SiO₂/largely crystalline HfO₂ with an oxide layer of 50% Dy and 50% Sn", "family": "dipole layers between amorphous silica and largely crystalline hafnia", "design": {"dopant": "Sn", "codopant": "Dy", "share": 50}, "added_cations_1e14_per_cm2": {"Dy": 3.63, "Sn": 3.63}, "method": "Learned potentials made this structure. NEP89 quenched the two films, and PET-MAD relaxed them, and then, with every mass set to 25 u, melted the middle of the stack at 5000 K, held it at 3200 K for 4.5 ps, cooled it to 1400 K in 9 ps and then to 100 K, and relaxed it. r²SCAN in our DFT code at 500 eV (PAW, Γ point, dipole correction) then relaxed it for up to 12 steps, towards 0.12 eV/Å. Atoms tagged 0 stayed where the potentials put them, and those tagged 2 moved as one body. The undoped stacks' and crystalline oxides' values were calculated beforehand in our DFT code, with the same PAW files. A threshold shift is the vacuum step of a blank, which is the same stack with a layer of HfO₂, less this stack's. The learned potential is poor for open 4f shells, so it melted Y in place of Dy, and only the DFT relaxation tells the two apart. There Dy is trivalent, with its 4f electrons held in the core, so their levels are left out of the gap.", "check_against_measurements": "This method missed its check: for six elements, differences between mean shifts were 0.32 V off, where 0.25 was allowed and predicting no change gives 0.44. That supports a large change's direction, and not its size. The other quantities are unchecked. Measured with Dy alone, in other stacks: about −0.25 V from a 1 nm cap, of which an unknown share reached the interface (Van Elshocht et al., Journal of Vacuum Science and Technology B 27, 209, 2009). No measured shift was compared for Sn.", "limits": "There is no silicon channel, gate metal or fixed charge, and the layer was put at the interface by hand. The potentials have no explicit long-range electrostatics. PET-MAD's energies favour large dipoles more than r²SCAN's do, so it probably exaggerates differences between layers. The slab's free faces can set its gap. The melt's height is fixed by an assumed volume for each oxide, which the added thickness mostly repeats.", "note": "This is one small glass. Its step scatters from glass to glass by 0.6 to 1.2 V, depending on the layer, so only the mean of many is a prediction. A state's shares are as our DFT code divides it among the atoms, and another division would give other shares.", "caution": "Some of these results are doubtful; see the notes after them.", "zero_of_the_shifts": "The blank only adds HfO₂ to HfO₂, which should shift nothing, yet its vacuum step lies 0.26 ± 0.05 V from that of the stack with no layer, for an unknown cause. So the zero of these shifts is unsure by about that much, and those from the blank were mostly more negative than the measured ones. This layer's mean shift is negative from the blank and positive from the stack with no layer, so the calculation doesn't show which way it moves a threshold.", "threshold_shift_of_all_cells_V": {"mean": -0.231, "standard_error": 0.069, "cells": 121, "mean_from_the_stack_with_no_layer": 0.03}, "r2SCAN": {"vacuum_step_hafnia_less_silica_eV": -1.54, "slab_gap_eV": 1.955, "highest_filled_state_shares": {"O": 0.96, "Si": 0.02, "Hf": 0.0, "Dy": 0.01, "Sn": 0.01}, "lowest_empty_state_shares": {"O": 0.53, "Si": 0.02, "Hf": 0.01, "Dy": 0.02, "Sn": 0.43}, "threshold_shift_V": 0.171, "largest_force_left_eV_per_angstrom": 0.789, "dopants": {"Dy": {"effective_coordination_number": 5.65, "oxygen_bond_angstrom": 2.257, "share_of_its_oxygens_on_Si": 0.39, "share_of_its_oxygens_on_Hf": 0.57}, "Sn": {"effective_coordination_number": 4.4, "oxygen_bond_angstrom": 1.992, "share_of_its_oxygens_on_Si": 0.44, "share_of_its_oxygens_on_Hf": 0.38}}, "Si_O_Si_bridges": 40, "oxygens_on_one_Si": 16, "O_O_bonds": 0}, "structure_from_the_learned_potentials": {"cell_angstrom": [10.5, 10.5, 29.0], "elements": "O O Si O O O O Si Si O O Si O O O Si O O Si Si Si O O Si O O O Si O O Si Si O O O O O Si Si O O O Si Si O O Si O O Si O O O O O O O O O Si O Si Si O O O O Si Si O O Si Hf O O O Hf Hf O O O Hf O Hf O Hf Hf O O Hf Hf O O O O Hf O O O O Hf Hf O Hf Hf O O O O O O O O O Hf Hf Hf Hf O O O O O Hf O O Hf O O O O Hf O O O Hf Hf O O O Hf O O O O O O O O O O O Dy O O O Sn Sn Sn Dy O Sn O O Dy Dy", "tags": "1000101110101100011011011111001100111011010100010001010111100101000010001122121211112122222221222112121221121122111212221221111111121222112212211111111111111111111111", "positions_angstrom": [[7.48, 2.127, 12.221], [0.514, 7.755, 7.89], [7.578, 5.099, 5.929], [5.448, 2.96, 7.283], [9.932, 1.487, 11.6], [6.96, 9.418, 5.712], [8.469, 6.829, 11.478], [7.49, 3.277, 10.977], [2.925, 0.353, 9.464], [1.35, 4.02, 5.344], [8.413, 7.548, 14.341], [0.034, 3.964, 6.329], [1.573, 0.947, 10.16], [3.448, 8.779, 15.681], [3.249, 5.728, 5.575], [6.077, 6.374, 8.182], [7.47, 6.648, 5.355], [9.747, 6.153, 9.457], [0.961, 1.946, 11.257], [3.808, 7.034, 6.339], [4.522, 3.822, 11.2], [6.142, 4.104, 11.179], [5.039, 7.69, 5.51], [1.776, 2.069, 18.666], [0.355, 7.23, 18.239], [7.947, 0.111, 10.563], [7.541, 2.43, 9.574], [6.84, 6.963, 11.321], [6.71, 7.757, 7.616], [0.316, 5.029, 7.52], [7.878, 0.884, 9.131], [1.946, 1.996, 14.254], [4.504, 6.445, 7.713], [2.979, 3.756, 7.416], [8.766, 4.247, 11.053], [3.842, 10.188, 10.562], [0.489, 5.632, 11.7], [4.164, 3.02, 8.24], [9.501, 5.707, 10.992], [8.483, 10.342, 13.245], [4.05, 3.232, 5.092], [1.836, 5.843, 9.489], [5.555, 2.891, 5.677], [8.503, 0.787, 11.964], [9.461, 0.794, 8.523], [3.743, 1.508, 8.648], [9.966, 0.881, 6.993], [6.409, 8.484, 11.574], [0.534, 10.145, 6.681], [2.902, 4.169, 5.824], [2.411, 9.718, 8.42], [6.292, 6.438, 9.809], [6.595, 4.036, 5.164], [3.231, 4.809, 11.586], [0.008, 2.388, 6.717], [4.522, 2.511, 12.145], [6.285, 6.12, 12.585], [1.179, 3.428, 10.611], [0.047, 5.188, 16.818], [0.559, 6.25, 8.531], [9.084, 4.483, 5.763], [4.138, 7.548, 14.799], [1.488, 8.949, 7.334], [4.327, 3.806, 9.597], [8.576, 0.774, 6.183], [6.12, 1.372, 5.502], [6.996, 5.216, 7.464], [7.029, 0.372, 6.438], [1.748, 4.942, 10.876], [2.605, 8.134, 6.449], [6.599, 0.377, 8.062], [6.583, 7.89, 5.991], [5.559, 2.296, 13.873], [2.966, 9.05, 20.312], [6.531, 5.581, 23.9], [1.612, 0.333, 22.094], [4.381, 3.909, 19.596], [2.723, 9.08, 22.376], [0.745, 0.791, 18.814], [9.389, 3.832, 21.895], [3.504, 2.507, 14.589], [6.94, 9.14, 18.33], [5.68, 4.023, 17.792], [9.462, 3.919, 19.797], [4.089, 2.083, 23.864], [1.556, 5.564, 18.571], [0.136, 0.33, 23.481], [4.142, 0.334, 21.9], [9.337, 2.083, 23.855], [2.726, 2.083, 22.385], [7.973, 5.58, 22.372], [9.336, 5.586, 23.851], [6.532, 9.076, 23.9], [8.094, 3.814, 18.389], [1.28, 2.081, 23.908], [5.388, 0.327, 23.485], [4.139, 3.83, 21.901], [8.19, 9.098, 20.197], [3.188, 4.494, 18.056], [6.858, 3.828, 22.093], [4.318, 7.371, 19.712], [5.386, 7.328, 23.478], [5.732, 0.133, 13.936], [5.387, 3.829, 23.486], [7.975, 2.08, 22.378], [5.787, 7.75, 14.721], [5.472, 5.56, 19.892], [1.609, 3.831, 22.095], [8.175, 5.623, 20.207], [5.65, 0.196, 17.821], [9.386, 7.33, 21.889], [6.859, 0.329, 22.091], [8.096, 0.492, 18.369], [5.513, 9.148, 19.926], [6.891, 2.141, 17.601], [0.134, 3.831, 23.484], [4.41, 0.291, 19.649], [2.723, 5.583, 22.378], [1.279, 5.583, 23.902], [9.391, 0.335, 21.893], [3.176, 10.238, 18.166], [4.137, 7.328, 21.894], [6.532, 2.077, 23.904], [1.606, 8.99, 18.447], [2.911, 5.544, 20.29], [5.446, 2.117, 19.552], [9.471, 0.28, 19.769], [5.56, 2.037, 15.998], [2.824, 2.08, 20.012], [8.282, 7.387, 18.294], [2.678, 2.106, 17.323], [0.134, 7.33, 23.476], [8.739, 2.097, 20.351], [1.606, 7.331, 22.084], [4.089, 9.079, 23.85], [7.973, 9.08, 22.37], [6.928, 5.647, 18.338], [7.713, 9.164, 16.379], [6.857, 7.33, 22.083], [1.281, 9.078, 23.9], [9.585, 7.333, 19.828], [9.338, 9.081, 23.846], [4.087, 5.583, 23.856], [5.729, 7.388, 18.162], [1.763, 1.884, 12.651], [7.516, 5.827, 16.366], [3.54, 7.934, 13.322], [0.812, 2.905, 14.92], [2.808, 7.291, 18.367], [5.932, 4.132, 14.425], [0.196, 9.073, 19.923], [0.779, 3.387, 18.869], [9.38, 7.328, 16.39], [3.838, 6.083, 15.373], [8.333, 2.426, 16.196], [8.871, 4.757, 14.172], [1.462, 8.992, 14.718], [7.165, 5.836, 14.353], [7.264, 9.207, 14.441], [4.153, 4.104, 16.136], [2.078, 0.477, 14.828], [9.668, 3.788, 15.682], [0.192, 5.577, 20.082], [0.656, 9.081, 16.626], [3.914, 0.482, 16.277], [4.678, 9.393, 12.267]]}, "structure_after_r2SCAN": {"cell_angstrom": [10.5, 10.5, 29.0], "elements": "O O Si O O O O Si Si O O Si O O O Si O O Si Si Si O O Si O O O Si O O Si Si O O O O O Si Si O O O Si Si O O Si O O Si O O O O O O O O O Si O Si Si O O O O Si Si O O Si Hf O O O Hf Hf O O O Hf O Hf O Hf Hf O O Hf Hf O O O O Hf O O O O Hf Hf O Hf Hf O O O O O O O O O Hf Hf Hf Hf O O O O O Hf O O Hf O O O O Hf O O O Hf Hf O O O Hf O O O O O O O O O O O Dy O O O Sn Sn Sn Dy O Sn O O Dy Dy", "tags": "1000101110101100011011011111001100111011010100010001010111100101000010001122121211112122222221222112121221121122111212221221111111121222112212211111111111111111111111", "positions_angstrom": [[7.469, 2.202, 12.174], [0.514, 7.755, 7.89], [7.578, 5.099, 5.929], [5.448, 2.96, 7.283], [9.898, 1.594, 11.509], [6.96, 9.418, 5.712], [8.383, 6.825, 11.47], [7.475, 3.338, 10.907], [2.874, 0.383, 9.439], [1.35, 4.02, 5.344], [8.151, 7.65, 14.102], [0.034, 3.964, 6.329], [1.492, 1.021, 10.013], [3.344, 8.996, 15.674], [3.249, 5.728, 5.575], [6.077, 6.374, 8.182], [7.47, 6.648, 5.355], [9.74, 6.177, 9.457], [0.911, 2.032, 11.102], [3.808, 7.034, 6.339], [4.505, 3.903, 11.145], [6.139, 4.162, 11.214], [5.039, 7.69, 5.51], [1.631, 2.257, 18.375], [0.244, 7.632, 17.922], [7.921, 0.168, 10.538], [7.523, 2.472, 9.527], [6.778, 7.055, 11.217], [6.71, 7.757, 7.616], [0.316, 5.029, 7.52], [7.872, 0.915, 9.093], [1.921, 2.158, 14.051], [4.504, 6.445, 7.713], [2.979, 3.756, 7.416], [8.763, 4.277, 11.026], [3.701, 10.237, 10.618], [0.465, 5.686, 11.697], [4.164, 3.02, 8.24], [9.468, 5.745, 10.982], [8.536, 10.441, 13.183], [4.05, 3.232, 5.092], [1.844, 5.916, 9.489], [5.555, 2.891, 5.677], [8.498, 0.873, 11.893], [9.461, 0.794, 8.523], [3.743, 1.508, 8.648], [9.966, 0.881, 6.993], [6.334, 8.583, 11.332], [0.534, 10.145, 6.681], [2.902, 4.169, 5.824], [2.411, 9.718, 8.42], [6.268, 6.402, 9.786], [6.595, 4.036, 5.164], [3.205, 4.872, 11.561], [0.008, 2.388, 6.717], [4.451, 2.532, 11.985], [6.064, 6.323, 12.469], [1.131, 3.524, 10.503], [-0.043, 5.4, 16.564], [0.559, 6.25, 8.531], [9.084, 4.483, 5.763], [3.988, 7.776, 14.754], [1.488, 8.949, 7.334], [4.356, 3.878, 9.552], [8.576, 0.774, 6.183], [6.12, 1.372, 5.502], [6.996, 5.216, 7.464], [7.029, 0.372, 6.438], [1.721, 5.007, 10.849], [2.605, 8.134, 6.449], [6.599, 0.377, 8.062], [6.583, 7.89, 5.991], [5.584, 2.385, 13.641], [2.774, 9.228, 20.036], [6.365, 5.798, 23.625], [1.446, 0.55, 21.819], [4.212, 4.104, 19.366], [2.557, 9.297, 22.1], [0.618, 0.939, 18.492], [9.223, 4.048, 21.62], [3.462, 2.597, 14.426], [6.787, 9.322, 18.115], [5.559, 4.142, 17.589], [9.34, 4.136, 19.53], [3.923, 2.3, 23.589], [1.45, 5.842, 18.24], [-0.029, 0.546, 23.206], [3.976, 0.55, 21.625], [9.172, 2.299, 23.58], [2.56, 2.299, 22.109], [7.807, 5.797, 22.097], [9.17, 5.802, 23.576], [6.366, 9.293, 23.625], [8.035, 4.04, 18.044], [1.114, 2.298, 23.633], [5.222, 0.544, 23.21], [3.974, 4.047, 21.625], [8.042, 9.316, 19.888], [3.064, 4.73, 17.762], [6.692, 4.045, 21.818], [4.21, 7.53, 19.468], [5.22, 7.545, 23.203], [5.75, 0.297, 13.637], [5.221, 4.046, 23.21], [7.809, 2.297, 22.102], [5.418, 8.236, 14.218], [5.336, 5.748, 19.637], [1.443, 4.048, 21.819], [8.04, 5.812, 19.926], [5.537, 0.439, 17.655], [9.221, 7.546, 21.614], [6.693, 0.546, 21.815], [8.009, 0.678, 18.059], [5.342, 9.332, 19.688], [6.897, 2.335, 17.336], [-0.032, 4.047, 23.208], [4.314, 0.548, 19.455], [2.557, 5.799, 22.103], [1.113, 5.8, 23.627], [9.225, 0.551, 21.618], [3.031, 10.534, 17.972], [3.971, 7.545, 21.619], [6.366, 2.294, 23.629], [1.562, 9.239, 18.459], [2.764, 5.76, 19.993], [5.294, 2.335, 19.421], [9.326, 0.504, 19.516], [5.565, 2.174, 15.753], [2.661, 2.296, 19.716], [8.131, 7.529, 18.03], [2.56, 2.339, 17.039], [-0.032, 7.547, 23.2], [8.585, 2.315, 20.034], [1.44, 7.548, 21.808], [3.923, 9.295, 23.575], [7.807, 9.296, 22.095], [6.78, 5.82, 18.11], [7.498, 9.294, 16.163], [6.691, 7.547, 21.808], [1.115, 9.294, 23.625], [9.444, 7.56, 19.556], [9.172, 9.298, 23.57], [3.921, 5.8, 23.58], [5.587, 7.578, 17.912], [1.745, 1.955, 12.476], [7.246, 5.987, 16.099], [2.96, 8.177, 13.363], [0.79, 3.079, 14.698], [2.7, 7.533, 18.11], [5.852, 4.246, 14.197], [0.055, 9.304, 19.788], [0.618, 3.552, 18.564], [9.176, 7.34, 16.109], [3.796, 6.292, 15.223], [8.315, 2.531, 15.896], [8.893, 4.938, 14.01], [1.673, 9.187, 14.53], [7.101, 5.841, 14.092], [7.17, 9.368, 14.245], [4.112, 4.247, 15.91], [1.977, 0.618, 14.65], [9.65, 3.906, 15.499], [0.06, 5.824, 19.703], [0.318, 8.875, 15.746], [3.872, 0.757, 16.141], [4.636, 9.398, 12.206]]}, "notes_on_the_results": {"known_limit": "Where our DFT code holds a lanthanide's 4f shell in the core, it uses pslibrary's PAW files with an added f projector. That projector was set by agreement with VASP, so a repeat in VASP isn't wholly independent. "}, "run_times": ["melt and quench of 2 cells with the learned potential PET-MAD, 64 runs (166 atoms): 2,540 to 7,335 s each on 4 vCPUs (AMD EPYC, Intel Xeon).", "r²SCAN relaxation in our DFT code, 127 runs (166 atoms): 110 to 2,167 s each on 16 vCPUs (AMD EPYC, Intel Xeon).", "HSE06 single point in our DFT code, 3 runs (166 atoms): 571 to 743 s each on 16 vCPUs (AMD EPYC)."]}